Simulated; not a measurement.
{"formula": "Ag4Au4Ge", "space_group": "I4/mmm", "property": "Bader charges", "method": {"name": "r²SCAN, with Bader's analysis of the density", "program": "our DFT code", "known_error": "In our tests on over 100 crystals, our DFT code's and VASP's mean charges of an element differed by 0.01 e in the median, and by about 0.3 e at most, in perchlorates, where our DFT code's match a calculation with all the electrons."}, "notes": ["A Bader charge is not an oxidation state: in a salt it's usually smaller, and in an alloy it also counts how the atoms share the space.", "Our own script averages the atoms' charges, and gives any maximum of the density on a bond between two like atoms of a non-metal or metalloid to those atoms.", "Electrons between the atoms, as in an electride, count as an atom's unless the density has a maximum there.", "The values leave out spin–orbit coupling."], "structure": {"cell": {"a": 8.637, "c": 4.206}, "sites": [["Ag", "8h", 0.3337, 0.3337, 0], ["Au", "8i", 0.3302, 0, 0], ["Ge", "2a", 0, 0, 0]], "relaxed_in": "r²SCAN", "starting_structure": "a calculated one from the Alexandria database"}, "values": {"mean_charges_e": {"Ag": 0.17, "Au": -0.23, "Ge": 0.23}, "mean_basin_volumes_Å3": {"Ag": 16.0, "Au": 19.1, "Ge": 16.5}}, "ground_state": {"method": "r²SCAN", "program": "our DFT code", "energy_above_hull_meV_per_atom": 87, "magnetic_order": "none"}, "run_times": {"this_property": ["Our DFT code, r²SCAN single point with Bader charges (9 atoms, 648 k-points): 27 s on 4 vCPUs (AMD EPYC)."]}}